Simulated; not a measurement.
{"formula": "Tl3Tb2YTe6", "space_group": "C2/m", "property": "band gap", "method": {"name": "HSE06, without phonons or spin–orbit coupling, but for the values that name the coupling", "program": "our DFT code", "known_error": "In our tests on six semiconductors with 4f electrons in the core, HSE06's gap was narrower than the measured one, mostly an edge of absorption, by 0.35 eV on average and by up to 0.6."}, "notes": ["HSE06's band edges were sought on its k-mesh, at points where the ground state's bands lie at or near their edges, and where its own levels pointed to a narrower gap. So a place that symmetry doesn't fix is usually taken from those bands, and is only rough.", "Real 4f levels can lie within the gap, and absorb light below it.", "Coordinates of k are in the reciprocal axes of the conventional cell.", "The remaining notes are on the crystal's structure and ground state.", "Tb is calculated as trivalent, with its 4f electrons held in the core, so their moment and levels are left out. Its PAW file is pslibrary's, regenerated with an added f projector that was set by agreement with VASP.", "The ground state's values with spin–orbit coupling are our DFT code's without it, plus the changes that VASP finds in r²SCAN, since our DFT code can't add it with our PAW files that hold 4f electrons in the core."], "caution": "The crystal's structure or ground state is in some doubt; see the notes after the results.", "values": {"band_gap_eV": 0.96, "gap_type": "indirect", "valence_top_at": "zone-boundary point k = (0, 0, 0.5)", "conduction_bottom_at": "zone-boundary point k = (0, 1, 0)", "least_direct_gap_eV": 1.65, "least_direct_gap_at": "near k = (0, 0.1, 0.5)", "band_gap_with_spin_orbit_eV": 0.84, "least_direct_gap_with_spin_orbit_eV": 1.41}, "structure": {"cell": {"a": 7.648, "b": 13.246, "c": 8.48, "beta": 107.49}, "sites": [["Tl", "2a", 0, 0, 0], ["Tl", "4g", 0, 0.3332, 0], ["Tb", "4h", 0, 0.1666, 0.5], ["Y", "2d", 0, 0.5, 0.5], ["Te", "4i", 0.2392, 0, 0.7164], ["Te", "8j", 0.2385, 0.3335, 0.7162]], "relaxed_in": "r²SCAN+rVV10", "starting_structure": "a calculated one from the Alexandria database"}, "ground_state": {"method": "r²SCAN+rVV10", "program": "our DFT code", "energy_above_hull_meV_per_atom": 0, "band_gap_eV": 0.74, "band_gap_with_spin_orbit_eV": 0.62, "magnetic_order_without_4f_moments": "none"}, "notes_on_the_results": {"notes": ["The gap with spin–orbit coupling is HSE06's, less the 0.12 eV that the coupling takes from the gap in VASP's r²SCAN on this structure. That is only an estimate, and may be too wide, since VASP's band edges weren't searched for. The least direct gap with it is estimated in the same way. The coupling can't be added in our DFT code, since our PAW files with 4f electrons in the core are only scalar-relativistic.", "The remaining notes are on the crystal's structure and ground state.", "The ground state's band edges weren't searched for again with spin–orbit coupling, so its gap with that may be too wide."]}, "run_times": {"this_property": ["Our DFT code, HSE06 single point with band energies (12 atoms, 36 k-points, bands at 5 k-points): 2.5 min on 32 vCPUs (Intel Xeon)."]}}